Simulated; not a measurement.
{"formula": "LaPt2Si2", "space_group": "P4/nmm", "property": "surface energy and work function", "of": {"face": "(0 0 1)", "terminations": ["half a plane of La, with Pt at 1.22 Å beneath it as cut", "half a plane of La, with Si at 1.26 Å beneath it as cut"]}, "method": {"name": "r²SCAN on a slab", "program": "dft", "known_error": "In our r²SCAN tests, work functions were 0.2 eV too low on average and up to 0.7 (37 faces of 16 crystals), and five elements' mean surface energies within 21% of measurement; compounds' are untested."}, "notes": ["The surface stress is rough: in our test on one face of a metal, it went from 0.8 to 1.9 N/m with the mesh and the thickness.", "The cut leaves half of one plane on each side, and a face that ends in a whole plane can have very different values.", "The cut breaks 21.5 La–Pt (3.28 to 3.32 Å), 21.5 La–Si (3.22 to 3.30 Å) and 5.4 Pt–Si (2.48 Å) bonds per nm², for the two new faces together.", "The slab's two sides differ, so its energy and stress are their means, and any pair of numbers is in the order of the terminations.", "The slab is bare and stoichiometric. A learned potential (PET-OMat) chose its cut and starting positions, from which r²SCAN relaxed it, with its middle held. A reconstruction may have been missed, and no other thickness was tried.", "The values leave out spin–orbit coupling."], "values": {"mean_surface_energy_J_per_m2": 1.63, "work_function_eV": [1.87, 1.97], "mean_tensile_surface_stress_averaged_over_directions_N_per_m": 0.6, "outer_atoms_move_out_from_slab_middle_A": [{"La": -0.22}, {"La": -0.36}]}, "structure": {"origin_choice": 2, "cell": {"a": 4.311, "c": 9.848}, "sites": [["La", "2c", 0.25, 0.25, 0.2565], ["Pt", "2a", 0.75, 0.25, 0], ["Pt", "2c", 0.25, 0.25, 0.6198], ["Si", "2b", 0.75, 0.25, 0.5], ["Si", "2c", 0.25, 0.25, 0.8718]], "relaxed_in": "r²SCAN", "starting_structure": "a calculated one from the Materials Project", "slab": {"atoms": 40, "thickness_A": 19.7, "surface_cell": {"a": 6.1, "b": 6.1, "gamma": 90.0}}}, "ground_state": {"method": "r²SCAN", "program": "dft", "energy_above_hull_meV_per_atom": 0, "magnetic_order": "none"}, "notes_on_the_results": {"notes": ["Another cut of this face gives 1.56 J/m², as the mean of its two sides."]}, "run_times": {"this_property": ["The learned potential PET-OMat, first guess at the structure, which DFT may not use (10 atoms): 7 s on 4 vCPUs (AMD EPYC).", "The learned potential PET-OMat, screening and relaxations of candidate slabs, 4 runs (at most 112 atoms): from 37 s (1 face) to 3.1 min (13 faces) on 16 vCPUs, summing to 5.6 min.", "r²SCAN relaxation in a fixed cell, 6 runs (cell with vacuum): from 20 s (20 atoms, 81 k-points, 4 steps) to 2.2 min (60 atoms, 20 k-points, 5 steps) on 16 vCPUs (AMD EPYC), summing to 6.5 min.", "r²SCAN single point, 9 runs: from 9 s (10 atoms, 1,183 k-points) to 2.1 min (60 atoms, 42 k-points, cell with vacuum) on 16 vCPUs (AMD EPYC), summing to 6.6 min.", "r²SCAN single point, 2 runs (10 atoms): 47 s (1,248 k-points) and 87 s (1,326 k-points) on 4 vCPUs (Intel Xeon).", "Together these used 5.1 vCPU-hours.", "These runs were for 6 cuts of its faces together."]}}